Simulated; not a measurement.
{"formula": "MnCO3", "space_group": "R-3c", "property": "relaxed structure and ground state", "method": {"name": "r²SCAN", "program": "dft", "in_general": "The crystal is relaxed with density functional theory in a plane-wave PAW code, using r²SCAN, a meta-GGA functional, with spin. DFT starts from a learned potential's guess (PET-MAD or PET-OMat) where that lies near the starting structure, and from the starting structure too where the guess goes far. A few collinear magnetic orders are tried wherever a moment survives, and the relaxation keeps the starting symmetry unless such an order lowers it. All this is at 0 K, for perfectly ordered crystals, without zero-point energy, spin–orbit coupling, a Hubbard U or long-range dispersion forces."}, "values": {"volume_Å3_per_atom": 10.24, "density_g_per_cm3": 3.73, "formation_energy_eV_per_atom": -1.742, "cohesive_energy_eV_per_atom": 5.61, "band_gap_eV": 3.47, "least_direct_gap_eV": 3.52, "magnetic_order": "antiferromagnetic", "net_spin_moment_μB_per_formula_unit": 0.0, "largest_atomic_spin_moment_μB": 4.26}, "structure": {"cell": {"a": 4.772, "c": 15.58}, "sites": [["Mn", "6b", 0, 0, 0], ["C", "6a", 0, 0, 0.25], ["O", "18e", 0.2696, 0, 0.25]], "relaxed_in": "r²SCAN", "starting_structure": "a measured one from the Crystallography Open Database", "before_relaxation": {"space_group": "R-3c", "cell": {"a": 4.773, "c": 15.642}, "sites": [["Mn", "6b", 0, 0, 0], ["C", "6a", 0, 0, 0.25], ["O", "18e", 0.2695, 0, 0.25]]}}, "measured": ["Measured at an unlisted temperature: a = 4.773 Å and c = 15.642 Å (Maslen et al., Acta Crystallographica B, 1995; COD 2101387). The relaxed volume is 0.4% smaller. In the measured cell, the relaxed fractional coordinates put every atom within 0.01 Å of its measured place."], "notes_on_the_results": {"notes": ["Relaxed MnCO₃: space group R-3c, 10 atoms in the primitive cell, 10.24 Å³ per atom, 3.73 g/cm³", "Neighbours: Mn has 6 O at 2.19 Å [MnO₆ octahedron]. C has 3 O at 1.29 Å. O has 1 C at 1.29 Å and 2 Mn at 2.19 Å. The shortest Mn–Mn distance is 3.79 Å.", "Formation energy: −1.742 eV per atom, from antiferromagnetic δ-Mn (space group Im-3m, lower in r²SCAN than its usual form), graphite (space group P6_3/mmc) and O₂ molecules.", "Cohesive energy: 5.61 eV per atom, from free atoms. The elements' own are Mn 3.23, C 7.61, O 2.84.", "Magnetism: antiferromagnetic, with no net moment. Spins are opposed in all of the Mn–Mn pairs at 3.79 Å and in none at 4.77 Å. The spins form alternating (001) layers, 2.6 Å apart. The moments within atomic spheres, whose radii are about 0.4 of each atom's shortest bond and so grow with it, are Mn ±4.26 μB.", "This is the lowest state found from six collinear starts. On the structure relaxed from parallel spins, rougher runs with fewer k-points give the states these energies in meV per Mn, by the share of Mn–Mn pairs that are opposed: this order (all at 3.79 Å and none at 4.77 Å), −20; 2/3 at 3.79 Å and 2/3 at 4.77 Å, −14.1; half at 3.79 Å and 2/3 at 4.77 Å, −12.5; 1/3 at 3.79 Å and 2/3 at 4.77 Å, −10.7; parallel, 0. With the full k-points, and relaxed only where that promised a gain, this state lies 20 meV per Mn below parallel spins. Relaxing this order promised next to no gain, so its structure is the one to which the parallel start relaxed. The list leaves out further states, from −10.3 up.", "Band gap (r²SCAN): 3.47 eV, indirect, from the zone-boundary point k = (0.5, 0, 0.5) to the zone-boundary point k = (0, 0, 1.5). The least direct gap is 3.52 eV, at the zone-boundary point k = (0, 0, 1.5). Here k is in the reciprocal axes of the conventional cell."]}, "run_times": {"this_calculation": ["r²SCAN single point, 8 runs (spin-polarised): from 5 s (10 atoms, 4×4×4 k-mesh, light settings) to 19 s (20 atoms, 32 k-points, light settings) on 4 vCPUs, summing to 1.8 min.", "r²SCAN single point (10 atoms, 432 k-points, spin-polarised): 6 s on 16 vCPUs (AMD EPYC).", "r²SCAN relaxation (10 atoms, 108 k-points, spin-polarised, 5 steps): 27 s on 4 vCPUs (AMD EPYC).", "r²SCAN single point with band energies, 2 runs (10 atoms, 432 k-points, spin-polarised): 12 s (bands at 51 k-points) and 19 s (bands at 140 k-points) on 16 vCPUs (Intel Xeon).", "Together these used 19 vCPU-minutes."]}}